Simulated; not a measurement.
{"formula": "Ru2SbTe3", "space_group": "Pm", "property": "optical response and colour of a metal", "method": {"name": "r²SCAN", "program": "dft", "known_error": "In our tests on 21 metals, its reflectance near 633 nm missed the measured one by 4 percentage points in the median, but by 19 to 28 in copper, TiN and AuAl₂, and in an earlier test by 38 in VN."}, "notes": ["The spectrum is that of independent particles, without local fields or spin–orbit coupling. The free electrons' damping isn't calculated, but taken as 0.1 eV. The transitions between bands are smeared by 0.1 eV, and their lifetimes, which would smooth peaks and dips, are left out.", "A reflectance is a flat surface's at normal incidence, and the colour is that of its mirror reflection in daylight. They and ε are means over polarisations. The film is free-standing and has that mean ε, and the sunlight is AM1.5G. The sphere is far smaller than the wavelength, and a value for a range is a mean over photon energy.", "The lowest plasmon is taken as the first energy at which ε₁ rises through zero with an ε₂ under 2, or under 5 if that zero is sharp. The strongest peak of energy loss can lie far higher. Over 8 eV ε₁ often grazes zero, so the plasmon can be many eV wide, and another zero could have counted. Its energy hasn't been tested against measurement."], "structure": {"cell": {"a": 5.463, "b": 3.883, "c": 6.484, "beta": 90.48}, "sites": [["Ru", "1a", 0, 0, 0], ["Ru", "1b", 0.4953, 0.5, 0.503], ["Sb", "1a", 0.7837, 0, 0.3589], ["Te", "1a", 0.2031, 0, 0.6325], ["Te", "1b", 0.2832, 0.5, 0.1387], ["Te", "1b", 0.7119, 0.5, 0.8642]], "relaxed_in": "r²SCAN", "starting_structure": "a calculated one from the Open Quantum Materials Database"}, "values": {"unscreened_plasma_energy_of_free_electrons_eV": 2.03, "least_unscreened_plasma_energy_over_polarisations_eV": 1.58, "polarisation_of_plasmon_and_onset": "in the direction in which the crystal conducts best", "lowest_plasmon_eV": 19.6, "interband_onset_eV": null, "reflectance_percent": {"450 nm": 47, "550 nm": 46, "633 nm": 46, "650 nm": 45}, "permittivity_at_633_nm": {"ε1": 18, "ε2": 15}, "interband_ε2": {"0.5 eV": 14, "0.75 eV": 5.3, "1 eV": 6.6, "1.25 eV": 8.0, "1.5 eV": 12, "2 eV": 15, "3 eV": 22, "5 eV": 11}, "colour_CIELAB": {"L*": 73, "a*": 1, "b*": -1, "C*": 1}, "sunlight_absorbed_by_an_opaque_piece_percent": 56, "daylight_through_a_10_nm_film_percent": 25, "width_of_hyperbolic_range_eV": 0.0, "absorption_of_a_small_sphere_in_water_um2_per_um3": {"400 to 700 nm": 7.2, "700 to 1350 nm": 2.5}, "mean_interband_ε2_from_800_to_2500_nm": 8.0}, "ground_state": {"method": "r²SCAN", "program": "dft", "energy_above_hull_meV_per_atom": 49, "magnetic_order": "none"}, "notes_on_the_results": {"notes": ["The free electrons' plasma energy is 2.03 eV (2.6 along b, 1.8 at 17° from a and 1.6 at 17° from c). The plasmon is given for light polarised in the direction in which the crystal conducts best. That polarisation's ε₁ first rises through zero at 0.55 eV, but with an ε₂ of 9.3 that is too damped to count as a plasmon. The lowest zero that is sharp, or has little loss, is the plasmon at 19.60 eV.", "Up to 8 eV, the mean ε₂ of the transitions between bands has a local peak of 22 at 3.4 eV. For light polarised in the direction in which the crystal conducts best, the ε₂ of the transitions between bands is already over 1 at 0.3 eV, the lowest energy that is looked at, so no onset is given. A clear window, in which it stays under 1 just above the plasmon, is looked for only where the plasmon lies under 5 eV.", "At 633 nm, depending on the polarisation, the reflectance runs from 43 to 47%, a contrast of 5 points by the unrounded values.", "Between 0.5 and 5 eV, a small sphere of it in water absorbs with its most prominent peak at 0.62 eV, where its cross-section for each volume is 5.0 μm² per μm³ and ε is −2.4 + 7.5i for the polarisation that absorbs most. By 5 eV that cross-section has risen further, to 50. The sphere's plasmon needs ε₁ near −3.5 and a small ε₂.", "From 3.65 eV to 4.26 eV, ε₁ is negative for one polarisation and positive for another, and that is the widest of several such stretches. But to count as hyperbolic it has to be larger in size than ε₂ in both, and no such range is 0.05 eV wide. Within that stretch it comes nearest at 4.10 eV, where ε is −2.4 + 15i along b and 3.1 + 19i at 39° from a."]}, "run_times": {"this_property": ["r²SCAN single point with independent-particle optics (6 atoms, 420 k-points, 210-point k-mesh for the optics, 98 bands, k·p interpolation between the k-points): 82 s on 4 vCPUs (AMD EPYC)."]}}